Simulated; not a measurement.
{"property": "core-level binding energies and their shifts (XPS)", "surface": "bare monoclinic HfO₂(-111)", "species": "SiH(NMe2)3 (tris(dimethylamino)silane), adsorbed whole. 1 of its H is bonded to 1 Hf of the surface; 2 of its N are each bonded to 1 Hf of the surface; its Si is bonded to 1 O of the surface.", "structure_from": "r²SCAN+rVV10 in our DFT code relaxed it, after a search with a learned potential. It's the lowest structure found in which the adsorbate stays whole, and its reactions, which may lead lower, weren't searched for. In that functional it lies at -2.04 eV from the clean slab and the free adsorbate.", "series": ["Core levels after adsorption of the dimethylaminosilanes on bare monoclinic HfO₂(-111), changing the number of amino groups", "Core levels after adsorption of SiH(NMe2)3 on bare oxides, changing the oxide", "Core levels after adsorption of SiH(NMe2)3 on monoclinic HfO₂(-111), changing how the surface is ended"], "slab": "The slab was cut from the bulk crystal, with 3 trilayers, of which the lowest is held. Its back is bare and relaxed. Here its cell has 72 O, 36 Hf, Si, 19 H, 6 C and 3 N in all, on 1.31 nm², which makes 0.76 of the added species per nm².", "definition": "A binding energy is the energy that takes one electron out of that atom's core shell, with the other electrons relaxed and the nuclei held, as in the main line of an X-ray photoelectron spectrum (XPS). It counts from the clean face's vacuum level, with the substrate's own lines held where they are on the clean face, as spectra are aligned in practice. A measured spectrum counts from the sample's Fermi level, and so lies several eV lower, so it's the distances between the lines here, the substrate's included, that compare with one. A shift is this line less the other, so that a positive one is a higher binding energy. Its initial-state part is the change in the depth of the shell's Kohn–Sham level without a hole, and its final-state part is the rest, which is negative where the hole is better screened. Satellites, multiplets and vibrations are left out.", "method": "Plane-wave PAW DFT in VASP 6.6.1, in r²SCAN, HSE06 and PBEsol, all on that one structure, with a cutoff of 450 eV, real-space projectors, Gaussian smearing of 0.05 eV, the Γ point, and the Coulomb kernel cut off across the vacuum. The PAW files are O, Hf_sv_GW, Si_GW, H, C and N_GW. Each energy is the difference of two self-consistent total energies, with and without the hole (ΔSCF). The hole is spherical and has no spin, and the rest of the core is frozen. The runs have no spin. The electron leaves the slab. Our own classical correction turns the thin slab, with a hole in every cell, into a thick solid with one hole. It treats the hole as a charge in a layered dielectric (after Komsa and Pasquarello, Phys. Rev. Lett. 110, 095505, 2013), whose permittivity is the slab's own answer to a field in r²SCAN. With a hole the bands' fillings are held, with few or no empty bands, so VASP's warnings of too few bands and of their order are expected. The energy is minimised until a step gains under 3 meV, or for at most 16 steps (twice, if those still gain over 30), in PBEsol from the ground state's orbitals, and then in each other functional from the last one's. That aims at the state which grows out of the ground state, though where the hole pulls an empty level down, electrons can drift into it. Charges are Bader's, from critic2, and count the hole's own. They're only a rough guide to a shift, since a hole makes its atom's basin swell, and the border between two atoms of one element moves easily. So a species' gain of Bader electrons overstates what the hole draws from the slab, most of all where its atom is bonded to the surface. A bond here is a distance within about 0.4 Å of the sum of two covalent radii.", "scale": "The calculation gives only differences, so each functional is made to match one measured line of each element, which no shift depends on: Si 2p3/2 at 107.1 eV in SiH4 gas (our estimate from the 107.3 eV that Ozaki et al., 2016 give for Si 2p, which we take for the doublet's centre); N 1s at 405.52 eV in NH3 gas (as given by Jana and Herbert, 2023); C 1s at 290.84 eV in CH4 gas (as given by Wang and Chong, 2025); Hf 4f7/2 at 14.2 eV from the Fermi level in hafnium (as given by the X-Ray Data Booklet), with HSE06 made to match r²SCAN on HfCl4 gas instead; O 1s at 539.9 eV in H2O gas (as given by Ozaki et al., 2016). ", "known_errors": "Our lab check was on OH, water and small molecules on oxides, half of them on TiO₂. r²SCAN missed 14 measured shifts between two lines of one element in one sample by 0.30 eV on average, or 11% of their mean size (HSE06 by 0.31 eV and PBEsol by 0.29 eV), and by 1.1 at most, and had the right sign in 14 of the 14 of 0.2 eV or more. It missed 4 distances between lines of unlike elements by 0.34 eV on average, or 0.16% (HSE06 by 0.26 eV and PBEsol by 0.53 eV), and by 0.5 at most. That met our own marks. It had no case like this one, with such a species on this sort of substrate, so these values' errors may be larger. A transition metal's own line in a compound is less sure: r²SCAN missed 6 measured shifts of Ti, Cr, Fe and Co between gases by 0.45 eV on average, or 18% (HSE06 by 0.30 eV). The scale of Hf is set in a metallic crystal, and carries over to other materials less well. On such scales r²SCAN's binding energies of gases were off from measurements by -0.1 to +0.1 eV for Sn, -1.2 to -0.3 eV for Ti, -1.1 to -0.3 eV for Cr, +0.3 to +0.4 eV for Fe and +0.2 to +0.9 eV for Co (at most 0.3%), and no other element was tested. A distance between such a line and another element's has that error too, and shifts between like compounds should be surer. On the molecules by which we chose the PAW files, r²SCAN's shifts differed on average from those of all-electron PySCF, whose whole core relaxes, by 0.18 eV for Si (7%; 6 molecules; 0.11 eV in the final-state part alone), 0.04 eV for N (1%; 8 molecules; 0.02 eV in the final-state part alone), 0.05 eV for C (1%; 10 molecules; 0.03 eV in the final-state part alone), 0.04 eV for Hf (2%; 3 molecules; 0.25 eV in the final-state part alone) and 0.03 eV for O (2%; 8 molecules; 0.05 eV in the final-state part alone). In tests on a few insulators and semiconductors, a line moved by 0.03 eV on average and 0.16 at most with the holes twice as far apart, at the same coverage (21 holes, in PBEsol); by 0.03 eV on average and 0.10 at most with a thicker slab (9 holes, in PBEsol); by 0.01 eV on average and 0.08 at most with a finer k-mesh (15 holes, in PBEsol); by 0.03 eV on average and 0.13 at most with a cutoff of 600 eV and exact projectors (9 holes, in r²SCAN). Between our thin slabs of one compound, the distance of the substrate's own lines from each other varies by up to about 0.4 eV (0.7 in SrTiO₃). No shift of a surface species from a free molecule was checked against measurements, and such a one also has the error of the face's vacuum level. The lines are for this coverage, and include the field of the species in the other cells. In three PBEsol tests outside metals, a quarter of the coverage moved a line by 0.14 to 0.37 eV, or 14 to 27% of the species' change to the vacuum level. A line also depends on its structure: bonds 0.02 Å shorter moved one molecule's Hf 4f by 0.22 eV.", "substrate": {"about": "Its own lines are of a hole on one atom near the clean slab's middle, which is only 4 Å under its outermost atoms, moved by their initial-state shifts to the mean of that element's atoms there.", "binding_energy_eV": {"Hf 4f7/2": {"r²SCAN": 21.57, "HSE06": 21.54, "PBEsol": 21.24}, "O 1s": {"r²SCAN": 535.48, "HSE06": 535.48, "PBEsol": 535.65}}, "standard_deviation_of_those_atoms'_levels_in_r²SCAN_eV": {"Hf": 0.1, "O": 0.33}, "electronic_permittivity_in_the_slab's_middle_in_r²SCAN": 4.5, "change_of_the_vacuum_level_from_the_clean_face's_in_r²SCAN_eV": -0.79}, "lines": [{"line": "Si 2p3/2", "atom": "Si1", "which_is": "Si in SiH(NMe2)3, bonded to H and 3 N, and to O of the surface", "atoms_like_it_with_itself": 1, "bond_lengths_ang": {"H": [1.57], "N": [1.75, 1.84, 1.91], "surface O": [1.76]}, "height_over_the_clean_face's_outermost_heavy_atom_ang": 1.2, "binding_energy_eV": {"r²SCAN": 106.94, "HSE06": 107.05, "PBEsol": 106.78}, "shifts": [{"from": "free SiH(NMe2)3's Si bonded to H and 3 N", "eV": {"r²SCAN": 0.78, "HSE06": 0.84, "PBEsol": 0.7}, "initial-state_part_in_r²SCAN_eV": 2.22, "final-state_part_in_r²SCAN_eV": -1.44}], "in_r²SCAN": {"bader_charge_without_and_with_the_hole_e": [3.02, 2.7], "species'_gain_of_bader_electrons_with_the_hole": 0.31, "correction_for_the_hole's_images_already_included_eV": 2.63}}, {"line": "N 1s", "atom": "N2", "which_is": "N in SiH(NMe2)3, bonded to 2 C and Si, and to Hf of the surface", "atoms_like_it_with_itself": 2, "bond_lengths_ang": {"C": [1.48, 1.49], "Si": [1.91], "surface Hf": [2.42]}, "height_over_the_clean_face's_outermost_heavy_atom_ang": 1.3, "binding_energy_eV": {"r²SCAN": 403.93, "HSE06": 404.01, "PBEsol": 404.07}, "shifts": [{"from": "free SiH(NMe2)3's N bonded to 2 C and Si", "eV": {"r²SCAN": 0.18, "HSE06": 0.22, "PBEsol": 0.15}, "initial-state_part_in_r²SCAN_eV": 1.62, "final-state_part_in_r²SCAN_eV": -1.44}], "in_r²SCAN": {"bader_charge_without_and_with_the_hole_e": [-1.46, -1.29], "species'_gain_of_bader_electrons_with_the_hole": 0.19, "range_of_the_like_atoms'_initial-state_shifts_from_this_one_eV": [0.0, 0.3], "correction_for_the_hole's_images_already_included_eV": 2.65}}, {"line": "C 1s", "atom": "C3", "which_is": "C in SiH(NMe2)3, bonded to 3 H and N", "atoms_like_it_with_itself": 6, "bond_lengths_ang": {"H": [1.09, 1.09, 1.09], "N": [1.48]}, "height_over_the_clean_face's_outermost_heavy_atom_ang": 2.1, "binding_energy_eV": {"r²SCAN": 290.78, "HSE06": 290.83, "PBEsol": 290.74}, "shifts": [{"from": "free SiH(NMe2)3's C bonded to 3 H and N", "eV": {"r²SCAN": -0.35, "HSE06": -0.31, "PBEsol": -0.37}, "initial-state_part_in_r²SCAN_eV": 0.84, "final-state_part_in_r²SCAN_eV": -1.19}], "in_r²SCAN": {"bader_charge_without_and_with_the_hole_e": [0.33, -0.79], "species'_gain_of_bader_electrons_with_the_hole": 0.14, "range_of_the_like_atoms'_initial-state_shifts_from_this_one_eV": [-0.29, 0.08], "correction_for_the_hole's_images_already_included_eV": 2.72}}, {"line": "N 1s", "atom": "N4", "which_is": "N in SiH(NMe2)3, bonded to 2 C and Si", "atoms_like_it_with_itself": 1, "bond_lengths_ang": {"C": [1.45, 1.45], "Si": [1.75]}, "height_over_the_clean_face's_outermost_heavy_atom_ang": 2.8, "binding_energy_eV": {"r²SCAN": 403.37, "HSE06": 403.41, "PBEsol": 403.54}, "shifts": [{"from": "free SiH(NMe2)3's N bonded to 2 C and Si", "eV": {"r²SCAN": -0.36, "HSE06": -0.37, "PBEsol": -0.36}, "initial-state_part_in_r²SCAN_eV": 0.75, "final-state_part_in_r²SCAN_eV": -1.11}], "in_r²SCAN": {"bader_charge_without_and_with_the_hole_e": [-1.51, -1.31], "species'_gain_of_bader_electrons_with_the_hole": 0.17, "correction_for_the_hole's_images_already_included_eV": 2.83}}, {"line": "Hf 4f7/2", "atom": "Hf5", "which_is": "surface Hf bonded to 6 O, and to N of the species", "atoms_like_it_with_itself": 2, "bond_lengths_ang": {"O": [2.08, 2.09, 2.11, 2.11, 2.2, 2.25], "species N": [2.42]}, "height_over_the_clean_face's_outermost_heavy_atom_ang": -1.0, "binding_energy_eV": {"r²SCAN": 21.61, "HSE06": 21.6, "PBEsol": 21.26}, "shifts": [{"from": "the substrate's own line", "eV": {"r²SCAN": 0.04, "HSE06": 0.06, "PBEsol": 0.02}, "initial-state_part_in_r²SCAN_eV": 0.01, "final-state_part_in_r²SCAN_eV": 0.03}], "in_r²SCAN": {"bader_charge_without_and_with_the_hole_e": [2.64, 2.76], "range_of_the_like_atoms'_initial-state_shifts_from_this_one_eV": [0.0, 0.17], "correction_for_the_hole's_images_already_included_eV": 2.37}}, {"line": "O 1s", "atom": "O6", "which_is": "surface O bonded to 3 Hf, and to Si of the species", "atoms_like_it_with_itself": 1, "bond_lengths_ang": {"Hf": [2.2, 2.27, 2.34], "species Si": [1.76]}, "height_over_the_clean_face's_outermost_heavy_atom_ang": -0.5, "binding_energy_eV": {"r²SCAN": 536.01, "HSE06": 536.01, "PBEsol": 536.12}, "shifts": [{"from": "the substrate's own line", "eV": {"r²SCAN": 0.53, "HSE06": 0.52, "PBEsol": 0.47}, "initial-state_part_in_r²SCAN_eV": 0.22, "final-state_part_in_r²SCAN_eV": 0.31}], "in_r²SCAN": {"bader_charge_without_and_with_the_hole_e": [-1.48, -0.9], "correction_for_the_hole's_images_already_included_eV": 2.44}}, {"line": "Hf 4f7/2", "atom": "Hf7", "which_is": "surface Hf bonded to H and 6 O", "atoms_like_it_with_itself": 1, "bond_lengths_ang": {"H": [1.98], "O": [2.0, 2.03, 2.04, 2.23, 2.24, 2.34]}, "height_over_the_clean_face's_outermost_heavy_atom_ang": -0.9, "binding_energy_eV": {"r²SCAN": 21.24, "HSE06": 21.21, "PBEsol": 20.92}, "shifts": [{"from": "the substrate's own line", "eV": {"r²SCAN": -0.33, "HSE06": -0.33, "PBEsol": -0.32}, "initial-state_part_in_r²SCAN_eV": -0.38, "final-state_part_in_r²SCAN_eV": 0.05}], "in_r²SCAN": {"bader_charge_without_and_with_the_hole_e": [2.58, 2.71], "correction_for_the_hole's_images_already_included_eV": 2.38}}], "agreement_of_the_functionals": {"shifts_whose_sign_they_agree_on": 6, "shifts_whose_sign_they_disagree_on": 0, "other_shifts_within_0.1_eV_of_zero_in_one_or_more": 1, "their_mean_span": "0.06 eV, or 16% of the shifts' mean size"}, "clean_face's_top_atoms'_binding_energies_in_r²SCAN_eV": ["O bonded to 2 Hf, 0.0 Å deep: 534.35", "Hf bonded to 6 O, 1.4 Å deep: 21.67", "O bonded to 3 Hf, 0.5 Å deep: 535.17", "Hf bonded to 7 O, 1.4 Å deep: 21.33", "O bonded to 4 Hf, 2.2 Å deep: 535.37", "O bonded to 3 Hf, 1.0 Å deep: 535.04", "O bonded to 3 Hf, 2.5 Å deep: 535.28"], "structure": {"about": "In Å, with z along the outward normal. The atoms with lines are numbered, and the rest of the species and the slab's nearest atoms follow.", "cell_ang": [[11.87, 0.0, 0.0], [-4.945, 11.033, 0.0], [0.0, 0.0, 24.0]], "atoms": ["Si1 0.00 0.00 0.00", "N2 0.51 -1.84 0.12", "C3 -0.21 -2.86 0.91", "N4 0.54 0.51 1.59", "Hf5 0.54 -2.34 -2.25", "O6 0.10 -0.25 -1.74", "Hf7 1.18 1.80 -2.12", "H 0.33 1.50 -0.35", "C 1.92 -1.86 0.59", "H 1.97 -1.72 1.68", "H 2.50 -1.07 0.11", "H 2.35 -2.84 0.35", "H -1.25 -2.96 0.60", "H -0.15 -2.66 1.98", "H 0.27 -3.83 0.74", "C -2.14 1.63 0.49", "N -1.81 0.30 -0.09", "C -2.70 -0.67 0.57", "H -1.50 2.41 0.09", "H -2.01 1.61 1.58", "H -3.17 1.89 0.25", "H -2.48 -0.74 1.64", "H -2.65 -1.65 0.10", "H -3.74 -0.33 0.47", "C 0.16 -0.13 2.83", "C 1.40 1.64 1.85", "H -0.59 -0.90 2.67", "H -0.28 0.61 3.52", "H 1.01 -0.59 3.35", "H 2.28 1.33 2.42", "H 1.75 2.09 0.93", "H 0.88 2.41 2.44", "O 2.69 0.82 -1.23", "O 2.07 0.92 -3.71", "O 2.44 3.41 -2.11", "O -0.71 -3.92 -1.70", "O 0.55 -2.64 -4.32", "O -3.64 -2.90 -1.24", "O 2.54 -1.71 -2.39", "O 1.77 -4.04 -2.08", "O -0.72 1.74 -3.28", "O 0.00 3.65 -1.70", "O -1.49 -1.77 -3.05", "Hf -1.98 0.22 -2.51", "O -3.91 -0.33 -2.21", "O -3.12 2.00 -2.45", "O -2.96 4.43 -1.22", "Hf -1.87 3.66 -2.67", "Hf 3.71 -0.03 -2.68", "Hf 3.65 -3.48 -2.68", "Hf -5.12 1.41 -2.41", "O -6.31 -0.13 -1.66", "Hf 1.18 5.16 -2.40", "Hf -2.54 -3.71 -2.68", "Hf 0.46 -5.73 -2.13", "Hf -5.16 -2.01 -2.15"]}, "run_times": ["the ground state of a slab in VASP, in PBEsol and then r²SCAN and then HSE06, with its answer to a field (137 atoms): 3,419 s on 16 vCPUs (AMD EPYC).", "a core hole of a slab in VASP, in PBEsol and then r²SCAN and then HSE06, 7 runs (137 atoms): 1,768 to 3,318 s each on 16 vCPUs (AMD EPYC, Intel Xeon)."]}